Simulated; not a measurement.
{"formula": "RuIr3O8", "space_group": "Immm", "property": "a calculation that gave no result", "of": {"calculation": "magnetocrystalline anisotropy", "settings": {"functional": "r2SCAN", "self-consistent": false}}, "method": {"name": "magnetocrystalline anisotropy, for the crystal as relaxed in r²SCAN", "program": "dft"}, "notes": ["The remaining notes are on the crystal's structure and ground state.", "Without a U, r²SCAN can turn an insulating oxide or halide with moments into a metal.", "The magnetic orders were compared without spin–orbit coupling, which is strong on Ru, and can change which is lowest.", "r²SCAN can give a metal moments that are too large, or that the real one lacks, and can choose the wrong order."], "structure": {"cell": {"a": 6.301, "b": 6.342, "c": 6.346}, "sites": [["Ru", "2a", 0, 0, 0], ["Ir", "2b", 0, 0.5, 0.5], ["Ir", "4f", 0.2509, 0.5, 0], ["O", "4i", 0, 0, 0.3077], ["O", "4j", 0.5, 0, 0.3081], ["O", "8n", 0.2493, 0.1918, 0]], "relaxed_in": "r²SCAN", "starting_structure": "an ordered model of a disordered alloy, made by putting other elements into a structure from the Materials Project or the Crystallography Open Database and relaxing it with the learned potential PET-OMat"}, "ground_state": {"method": "r²SCAN", "program": "dft", "energy_above_hull_meV_per_atom": 0, "magnetic_order": "ferromagnetic"}, "notes_on_the_results": {"notes": ["The anisotropy is not settled, since the spins' response to spin–orbit coupling could not be solved."]}, "run_times": {"this_calculation": ["r²SCAN single point with force-theorem magnetic anisotropy, stopped by an error (12 atoms, 7×7×7 k-mesh, spin-polarised): 47 s on 16 vCPUs (AMD EPYC)."]}}